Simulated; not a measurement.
{"formula": "SnSe", "space_group": "Fm-3m", "property": "optical response and colour of a metal", "method": {"name": "r²SCAN+rVV10", "program": "dft", "known_error": "In our tests on 21 metals, its reflectance near 633 nm missed the measured one by 4 percentage points in the median, but by 19 to 28 in copper, TiN and AuAl₂, and in an earlier test by 38 in VN."}, "notes": ["The spectrum is that of independent particles, without local fields or spin–orbit coupling. The free electrons' damping isn't calculated, but taken as 0.1 eV. The transitions between bands are smeared by 0.1 eV, and their lifetimes, which would smooth peaks and dips, are left out.", "A reflectance is a flat surface's at normal incidence, and the colour is that of its mirror reflection in daylight. They and ε are means over polarisations. The film is free-standing and has that mean ε, and the sunlight is AM1.5G. The sphere is far smaller than the wavelength, and a value for a range is a mean over photon energy.", "The remaining notes are on the crystal's structure and ground state.", "A real form can lie above another if it is made at high pressure or temperature. DFT can also misrank two forms, as r²SCAN puts rutile above anatase, and hcp Co above bcc.", "The ground state's two gaps alone don't show whether spin–orbit coupling has inverted the bands."], "caution": "Some of these results are doubtful; see the notes after them.", "values": {"unscreened_plasma_energy_of_free_electrons_eV": null, "lowest_plasmon_eV": null, "interband_onset_eV": null, "reflectance_percent": {"450 nm": 68, "550 nm": 64, "633 nm": 61, "650 nm": 61}, "permittivity_at_633_nm": {"ε1": 15, "ε2": 41}, "interband_ε2": {"0.5 eV": 21, "0.75 eV": 18, "1 eV": 21, "1.25 eV": 25, "1.5 eV": 30, "2 eV": 41, "3 eV": 18, "5 eV": 4.0}, "colour_CIELAB": {"L*": 84, "a*": -2, "b*": -3, "C*": 4}, "sunlight_absorbed_by_an_opaque_piece_percent": 41, "daylight_through_a_10_nm_film_percent": 9, "absorption_of_a_small_sphere_in_water_um2_per_um3": {"400 to 700 nm": 8.3, "700 to 1350 nm": 2.1}, "mean_interband_ε2_from_800_to_2500_nm": 23}, "structure": {"cell": {"a": 5.984}, "sites": [["Sn", "4a", 0, 0, 0], ["Se", "4b", 0.5, 0.5, 0.5]], "relaxed_in": "r²SCAN+rVV10", "starting_structure": "a calculated one from the Materials Project"}, "ground_state": {"method": "r²SCAN+rVV10", "program": "dft", "energy_above_hull_meV_per_atom": 40, "magnetic_order": "none"}, "notes_on_the_results": {"notes": ["In this method it is a semimetal, whose few free carriers depend on how the Fermi level is smeared. Their plasma energy comes out about 0.5 eV, which is too rough to count as a value, and the plasmon gets none either.", "Up to 8 eV, the mean ε₂ of the transitions between bands has local peaks of 42 at 2.2 eV and 5.1 at 7.4 eV. It is already over 1 at 0.3 eV, the lowest energy that is looked at, so no onset is given.", "The absorption of a small sphere of it in water has no strong, clear peak between 0.5 and 5 eV, but rises to 118 μm² per μm³ by 5 eV. The sphere's plasmon needs ε₁ near −3.5 and a small ε₂.", "The remaining notes are on the crystal's structure and ground state.", "The crystal lies 40 meV per atom above another structure of this formula, one from the Materials Project in space group Pnma.", "The ground state's bands, in r²SCAN+rVV10, touch or overlap only slightly, and that functional can close a real gap."]}, "run_times": {"this_property": ["r²SCAN+rVV10 single point with independent-particle optics (2 atoms, 9×9×9 k-mesh, 16 empty bands): 34 s on 4 vCPUs (Intel Xeon)."]}}